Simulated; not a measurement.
{"formula": "Ca2Pd5Ga5", "space_group": "Pmmm", "property": "orbital make-up of the electronic states", "method": {"name": "r²SCAN, with Löwdin's projections of the states", "program": "our DFT code", "known_error": "In our tests on 61 crystals, our DFT code and VASP agreed within 0.05 eV on a centre and 1 point on a share nine times in ten, but another choice of orbitals often changes a share by 10 to 60% of itself, and typically moves a centre by 0.1 eV, or by 0.3 for an early metal's d and 0.7 for a metal's p."}, "notes": ["Our DFT code projects the states on free atoms' orbitals, made orthogonal by Löwdin's method, and our own script averages over energy, so counts and shares are approximate.", "A shell's centre is the mean energy of the middle 80% of its filled states, over all its element's atoms, and its marks are the means around their 10% and 90% points. Its count includes its share of the bonds, so a formally empty shell has one too.", "Energies are from the Fermi level, and states are counted down to −12 eV, or −17 for Ga 4s and Ga 4p. A shell may have gaps between its marks, so its centre is a mean and needn't be a level. Weight in a distant band can pull a mark far out, and the centre too.", "Densities of states are of both spins, and are converged to about 5%, except beside narrow peaks and in dips. Those at the Fermi level are averaged over about 0.1 eV, so beside a steep edge they take in its tail.", "The rest of the states lies in shells that aren't named, such as most elements' outer s, or in no orbital, as between the atoms. Most metals' empty p shells aren't projected on, so their neighbours' counts and shares take in part of that weight.", "The empty d shell of Ca is projected on for the shares, and not for the counts.", "The d shell of Ca is wide enough to take in part of the neighbours' states, so its weight at the Fermi level can be too high."], "values": {"filled_shells": {"Pd 4d": {"electrons_per_atom": 9.4, "centre_eV": -3.28, "lower_mark_eV": -4.8, "upper_mark_eV": -1.7}, "Ga 4s": {"electrons_per_atom": 1.1, "centre_eV": -6.87, "lower_mark_eV": -9.5, "upper_mark_eV": -1.9}, "Ga 4p": {"electrons_per_atom": 2.3, "centre_eV": -3.36, "lower_mark_eV": -7.6, "upper_mark_eV": -0.4}}, "states_at_the_fermi_level_per_eV_per_atom": 0.37, "mean_states_per_eV_per_atom_in_ranges_from_the_fermi_level": {"−1.5 to 0 eV": 0.4, "−0.3 to 0 eV": 0.47, "0 to 0.3 eV": 0.41, "0 to 1.5 eV": 0.35}, "shares_at_the_fermi_level_percent": {"Ga 4p": 48, "Pd 4d": 26, "Ca 3d": 13, "Ga 4s": 5, "the rest": 9}, "states_at_the_fermi_level_per_eV_per_atom_of_its_element": {"Ca 3d": 0.28, "Pd 4d": 0.23, "Ga 4s": 0.04, "Ga 4p": 0.43}}, "structure": {"cell": {"a": 4.23, "b": 5.34, "c": 9.427}, "sites": [["Ca", "1a", 0, 0, 0], ["Ca", "1g", 0, 0.5, 0.5], ["Pd", "1d", 0.5, 0, 0.5], ["Pd", "2q", 0, 0, 0.3093], ["Pd", "2r", 0, 0.5, 0.1653], ["Ga", "1f", 0.5, 0.5, 0], ["Ga", "4v", 0.5, 0.2523, 0.2613]], "relaxed_in": "r²SCAN", "starting_structure": "a calculated one from the Alexandria database"}, "ground_state": {"method": "r²SCAN", "program": "our DFT code", "energy_above_hull_meV_per_atom": 55, "magnetic_order": "none"}, "notes_on_the_results": {"notes": ["Within 1.5 eV of the Fermi level the density of states, per eV and atom and averaged over about 0.1 eV, is highest (0.55) at −0.40 eV. Within 1.5 eV of the Fermi level it is lowest (0.22) at the upper end of that range."]}, "run_times": {"this_property": ["Our DFT code, r²SCAN single point with density of states, 2 runs (12 atoms, 252 k-points, 1,344-point k-mesh for the density of states): 45 to 51 s each on 16 vCPUs (Intel Xeon).", "Of these, the runs added for the analysis of the shells (methods run: r²SCAN) used 12 vCPU-minutes.", "Of these, the runs added for the analysis of the Fermi level (methods run: r²SCAN) used 14 vCPU-minutes.", "A calculation may also rest on runs that weren't added for it."]}}